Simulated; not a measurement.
{"formula": "CaRh2Al", "space_group": "P4/mmm", "property": "Bader charges", "method": {"name": "r²SCAN, with Bader's analysis of the density", "program": "our DFT code", "known_error": "In our tests on over 100 crystals, our DFT code's and VASP's mean charges of an element differed by 0.01 e in the median, and by about 0.3 e at most, in perchlorates, where our DFT code's match a calculation with all the electrons."}, "notes": ["A Bader charge is not an oxidation state: in a salt it's usually smaller, and in an alloy it also counts how the atoms share the space.", "Our own script averages the atoms' charges, and gives any maximum of the density on a bond between two like atoms of a non-metal or metalloid to those atoms.", "Electrons between the atoms, as in an electride, count as an atom's unless the density has a maximum there."], "values": {"mean_charges_e": {"Ca": 1.23, "Rh": -1.57, "Al": 1.91}, "mean_basin_volumes_Å3": {"Ca": 12.2, "Rh": 23.2, "Al": 6.1}}, "structure": {"cell": {"a": 3.109, "c": 6.69}, "sites": [["Ca", "1a", 0, 0, 0], ["Rh", "2h", 0.5, 0.5, 0.2927], ["Al", "1b", 0, 0, 0.5]], "relaxed_in": "r²SCAN", "starting_structure": "a calculated one from the Alexandria database"}, "ground_state": {"method": "r²SCAN", "program": "our DFT code", "energy_above_hull_meV_per_atom": 99, "magnetic_order": "none"}, "run_times": {"this_property": ["Our DFT code, r²SCAN single point with Bader charges (4 atoms, 3,150 k-points): 16 s on 4 vCPUs (AMD EPYC)."]}}